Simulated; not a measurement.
{"formula": "GaSbI", "space_group": "C2/m", "property": "relaxed structure and formation energy", "method": {"name": "r²SCAN+rVV10", "program": "dft", "known_error": "On layered crystals in our tests, it missed measured formation enthalpies by 0.08 eV per atom and volumes by 1.9% on average. Its competing phases and elements may have used any of our builds. Put on one zero, their energies agreed within 0.13 meV per atom in nine of ten, but about one magnetic run in fifty ended in another state."}, "notes": ["A learned potential took the relaxation's first steps, and DFT finished it. No distortion of lower symmetry was looked for, except any that an order of spins or orbitals brings, so the crystal may be unstable against one.", "The values with spin–orbit coupling rest on a further run, with no atom moved. All the others leave it out.", "The hull is built from a list of measured and predicted phases of these elements, in the same method. Most of those were relaxed by a learned potential and then loosely by DFT, which in a few left the potential's cell as it was.", "Our list of phases has no other structure of this formula, so none was compared."], "caution": "Some of these results are doubtful; see the notes after them.", "structure": {"cell": {"a": 15.976, "b": 4.076, "c": 7.279, "beta": 113.95}, "sites": [["Ga", "4i", 0.0832, 0, 0.0724], ["Sb", "4i", 0.1923, 0, 0.8772], ["I", "4i", 0.381, 0, 0.6505]], "relaxed_in": "r²SCAN+rVV10", "before_relaxation": {"source": "a calculated one from the Alexandria database", "space_group": "C2/m", "cell": {"a": 16.367, "b": 4.129, "c": 7.659, "beta": 110.98}, "sites": [["Ga", "4i", 0.0816, 0, 0.0631], ["Sb", "4i", 0.1972, 0, 0.8819], ["I", "4i", 0.3869, 0, 0.6727]]}}, "values": {"formation_energy_eV_per_atom": -0.235, "energy_above_hull_meV_per_atom": 98, "cohesive_energy_eV_per_atom": 2.66, "band_gap_eV": 0.83, "gap_is_direct": false, "least_direct_gap_eV": 0.87, "density_g_per_cm3": 4.88, "volume_Å3_per_atom": 36.1, "magnetic_order": "none", "formation_energy_with_spin_orbit_eV_per_atom": -0.227, "band_gap_with_spin_orbit_eV": 0.79, "least_direct_gap_with_spin_orbit_eV": 0.83, "dimensions_of_bonding": 2, "is_polar": false, "nearest_neighbours_Å": {"Ga–Ga": 2.43, "Ga–Sb": 2.66, "Ga–I": 2.76}, "neighbours": {"Ga": "1 Ga at 2.43 Å, 1 Sb at 2.66 Å and 2 I at 2.76 Å [2 more I at 4.00 Å]", "Sb": "1 Ga at 2.66 Å and 2 Sb at 2.84 Å", "I": "2 Ga at 2.76 Å (95° apart)"}, "lowest_mixture_of_other_formulas": [{"formula": "GaI3", "space_group": "P2_1/c", "share_of_atoms": 0.444, "formation_energy_eV_per_atom": -0.543, "structure_is_from": "the Materials Project"}, {"formula": "GaSb", "space_group": "F-43m", "share_of_atoms": 0.444, "formation_energy_eV_per_atom": -0.206, "structure_is_from": "the Materials Project"}, {"formula": "Sb", "share_of_atoms": 0.111}], "energy_above_that_mixture_meV_per_atom": 98}, "notes_on_the_results": {"notes": ["The strongest bonds, judged by their lengths, form layers, and the shortest contact between those is Sb–I at 4.08 Å.", "The formation energy is relative to α-Ga, rhombohedral Sb and solid I₂.", "No moments survive from a start with parallel spins.", "The band gap is indirect, from the zone-boundary point k = (0, 0, 0.5) to a point near k = (0.36, 0, 0.27). At their nearest, the two edges' k-points lie 0.21 Å⁻¹ apart. The least direct gap lies at the zone-boundary point k = (0, 0, 0.5). Here k is in the reciprocal axes of the conventional cell.", "At its size, the gap in r²SCAN+rVV10 is typically 20 to 40% too narrow, by our tests, and can be under half the real one."]}, "run_times": {"relaxation_and_ground_state": ["The learned potential PET-MAD, first guess at the structure, which DFT may not use (6 atoms): 15 s on 4 vCPUs (AMD EPYC).", "r²SCAN+rVV10 single point, 2 runs (6 atoms): 8 s (60 k-points) and 12 s (48 k-points, spin-polarised) on 4 vCPUs (Intel Xeon).", "r²SCAN+rVV10 relaxation (6 atoms, 48 k-points, 9 steps): 52 s on 4 vCPUs (Intel Xeon).", "r²SCAN+rVV10 relaxation (6 atoms, 200 k-points, 7 steps): 31 s on 16 vCPUs (Intel Xeon).", "r²SCAN+rVV10 single point with band energies (6 atoms, 135 k-points, bands at 195 k-points): 9 s on 16 vCPUs (Intel Xeon).", "r²SCAN+rVV10 single point with band energies (6 atoms, 135 k-points, bands at 50 k-points): 16 s on 4 vCPUs (Intel Xeon).", "r²SCAN+rVV10+SOC single point with band energies (6 atoms, 60 k-points, bands at 10 k-points): 4 s on 16 vCPUs (AMD EPYC).", "Together these used 19 vCPU-minutes."]}}